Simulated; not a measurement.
{"formula": "Sr2ZnWO6", "space_group": "Fm-3m", "property": "large polarons", "method": {"name": "r²SCAN, by Fröhlich's model and Feynman's solution of it, from the band masses, the Born charges and the vibrations at Γ", "program": "dft", "known_error": "In our tests on six simple semiconductors and halides, the electrons' coupling lay within 20% of the value that follows from measurements in five (listed by Devreese, arXiv:cond-mat/0004497) and was half of it in CuCl (whose measured phonon we took from memory), and holes, edges of d or f bands and compounds of Pb, Bi or Po weren't tested."}, "notes": ["Spin–orbit coupling is left out. Where an edge is made of the levels of W, other than s levels, it can change that carrier's mass severalfold, and the other values change with the mass.", "Masses are in electron masses, at the polar phonons' energy from each band edge, and α is the Fröhlich coupling. The model leaves out short-range forces, which can trap a carrier whatever its α.", "The remaining notes are on the crystal's structure and ground state.", "A real form can lie above another if it is made at high pressure or temperature. DFT can also misrank two forms, as r²SCAN puts rutile above anatase, and hcp Co above bcc.", "In a wide-gap oxide of Ti, V, Nb, Ta, Mo or W, the gap in r²SCAN is typically 0 to 15% below the measured edge of absorption, by our tests.", "With spin–orbit coupling a gap in r²SCAN is usually too narrow, so it needn't be nearer the real one than the gap without."], "caution": "Some of these results are doubtful; see the notes after them.", "structure": {"cell": {"a": 7.944}, "sites": [["Sr", "8c", 0.25, 0.25, 0.25], ["Zn", "4a", 0, 0, 0], ["W", "4b", 0.5, 0.5, 0.5], ["O", "24e", 0.2594, 0, 0]], "relaxed_in": "r²SCAN", "starting_structure": "a calculated one from the Materials Project"}, "values": {"electron_frohlich_coupling": null, "electron_polaron_binding_meV": null, "electron_polaron_mass_m_e": null, "hole_frohlich_coupling": null, "hole_polaron_binding_meV": null, "hole_polaron_mass_m_e": null, "mean_longitudinal_polar_phonon_meV": null}, "ground_state": {"method": "r²SCAN", "program": "dft", "energy_above_hull_meV_per_atom": 12, "magnetic_order": "none"}, "notes_on_the_results": {"notes": ["A vibration at Γ is imaginary, at 133i cm⁻¹, so the crystal would distort. That vibration's kinetic energy is 100% O.", "ε∞ is 4.37. What follows is for the undistorted crystal, and leaves out any vibration that stays imaginary with the long wave's own field. By the others, 1/ε∞ − 1/ε₀, as a mean over directions, is 0.205. The longitudinal polar modes that screen most lie between 30 and 96 meV. One mean stands for them only roughly. Of all this, only ε∞ counts as a value.", "Electrons, at X: the conductivity mass is 1.7, and α uses ⟨√m⟩² = 2.0. Summed over the polar modes, α is 4.40, and with a mean phonon of 62 meV the length √(ħ/2mω) is 5.6 Å. The polaron is bound by 290 meV, and its mass is 7.2. With the band's anisotropy, the coupling is taken to add to the polaron's mass as α = 5.12 would in a round band. By direction and band, the masses run from about 1.2 to 6.7 or more, so one mass stands for them only roughly. So heavy a carrier, with so short a length, may really be a small polaron, which this model doesn't describe. None of these numbers for the electrons counts as a value, since the crystal would distort.", "Holes, at L: the conductivity mass is 0.66, and α uses ⟨√m⟩² = 1.2, over 2 bands. Summed over the polar modes, α is 3.39, and with a mean phonon of 62 meV the length √(ħ/2mω) is 7.3 Å. The polaron is bound by 219 meV, and its mass is 1.2. With the band's anisotropy, the coupling is taken to add to the polaron's mass as α = 2.86 would in a round band. The bands' mixing, which is left out, would make the polaron heavier. By direction and band, the masses run from about 0.37 to 18 or more, so one mass stands for them only roughly. None of these numbers for the holes counts as a value, since the crystal would distort.", "The remaining notes are on the crystal's structure and ground state.", "The crystal lies 12 meV per atom above another structure of this formula, a measured one (COD 1563083) in space group P2_1/c."]}, "run_times": {"this_property": ["r²SCAN DFPT Γ-point phonons, permittivity and Born charges with their ground state (10 atoms, 4×4×4 k-mesh, further k-points of its own for the field's response): 38 s on 4 vCPUs (AMD EPYC).", "r²SCAN single point with band energies, 2 runs (10 atoms, 4×4×4 k-mesh): 7 s (bands at 35 k-points) and 8 s (bands at 56 k-points) on 4 vCPUs (AMD EPYC).", "Together these used 3.5 vCPU-minutes."]}}